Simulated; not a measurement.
{"formula": "Y2MoO6", "space_group": "P4_2/mnm", "property": "effective masses", "method": {"name": "r²SCAN without spin–orbit coupling or phonons, as the bare bands' conductivity masses, averaged over each edge's carriers at 300 K", "program": "The DFT code and BoltzTraP2 26.3.1", "known_error": "In our tests against HSE06 with spin–orbit coupling, r²SCAN's mean masses were 8% off for the electrons of 12 semiconductors and 13% off for the holes of nine, which were mostly too light."}, "notes": ["A carrier's mass is the harmonic mean over directions.", "The distance to the next band is the least at one k-point, among the states within 0.1 eV of the edge.", "The remaining notes are on the crystal's structure and ground state.", "The gap in r²SCAN is typically 20 to 30% too narrow, by our tests."], "caution": "The crystal's structure or ground state is in some doubt; see the notes after the results.", "structure": {"cell": {"a": 4.953, "c": 9.892}, "sites": [["Y", "4e", 0, 0, 0.3319], ["Mo", "2a", 0, 0, 0], ["O", "4f", 0.2741, 0.2741, 0], ["O", "8j", 0.3159, 0.3159, 0.3553]], "relaxed_in": "r²SCAN", "starting_structure": "a calculated one from the Alexandria database"}, "values": {"electron_mass_mₑ": 2.5, "electron_masses_by_direction_mₑ": {"in the ab plane": 3.5, "along c": 1.6}, "electron_density_of_states_mass_mₑ": 2.7, "effective_density_of_conduction_states_at_300_K_per_cm3": 1.1e+20, "conduction_bottom_at": "Γ", "distance_to_the_next_conduction_band_eV": 0.09, "hole_mass_mₑ": 2.4, "hole_masses_by_direction_mₑ": {"in the ab plane": 2.5, "along c": 2.3}, "hole_density_of_states_mass_mₑ": 2.4, "effective_density_of_valence_states_at_300_K_per_cm3": 9.5e+19, "valence_top_at": "Γ", "distance_to_the_next_valence_band_eV": 0.21}, "ground_state": {"method": "r²SCAN", "program": "dft", "energy_above_hull_meV_per_atom": 127, "magnetic_order": "none"}, "notes_on_the_results": {"notes": ["The remaining notes are on the crystal's structure and ground state.", "The crystal lies 127 meV per atom above another structure of this formula, a measured one (COD 1533443) in space group C2/c."]}, "run_times": {"this_property": ["r²SCAN single point with band energies, 2 runs (18 atoms, 75 k-points): 14 s (bands at 30 k-points) and 15 s (bands at 32 k-points) on 4 vCPUs (AMD EPYC).", "r²SCAN single point with band energies, 4 runs (18 atoms, 75 k-points): from 8 s (bands at 146 k-points) to 16 s (bands at 320 k-points) on 16 vCPUs (AMD EPYC), summing to 46 s.", "BoltzTraP2, band interpolation and Boltzmann transport (18 atoms, 7 bands, 283 irreducible k-points): 15 s on 4 vCPUs (AMD EPYC).", "Together these used 15 vCPU-minutes."]}}